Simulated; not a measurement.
{"formula": "C6H5N3O2", "space_group": "P2_12_12_1", "property": "spin–orbit splittings at the band edges", "method": {"name": "r²SCAN with spin–orbit coupling", "program": "dft", "known_error": "In our tests on 11 semiconductors with no atom heavier than tellurium, r²SCAN's split-off energies were typically 5% under the measured ones (in Carrier and Wei, arXiv:cond-mat/0403409), while its gaps are usually too narrow, and its spin splittings have had only one test against measurement (Sakano et al., arXiv:1205.3005)."}, "notes": ["The bands, and so the gap, were made self-consistent with spin–orbit coupling, with no atom moved.", "Coordinates of k are in the reciprocal axes of the conventional cell.", "The remaining notes are on the crystal's structure and ground state.", "In a crystal of molecules, the gap in r²SCAN+rVV10 was typically 35 to 45% narrower than by G₀W₀ in our tests."], "structure": {"cell": {"a": 3.898, "b": 6.847, "c": 22.744}, "sites": [["C", "4a", 0.0556, 0.1421, 0.1792], ["C", "4a", 0.1726, 0.3907, 0.4461], ["C", "4a", 0.176, 0.8368, 0.1502], ["C", "4a", 0.1614, 0.4368, 0.9616], ["C", "4a", 0.2253, 0.9763, 0.1952], ["C", "4a", 0.2089, 0.3025, 0.9165], ["H", "4a", 0.0338, 0.2835, 0.1995], ["H", "4a", 0.0225, 0.4118, 1.0018], ["H", "4a", 0.1501, 0.251, 0.4671], ["H", "4a", 0.1225, 0.0436, 0.7342], ["H", "4a", 0.1142, 0.156, 0.9099], ["O", "4a", -0.0065, 0.9187, 0.819], ["O", "4a", 0.2898, 0.4382, 0.5971], ["N", "4a", -0.0288, 0.9218, 0.1074], ["N", "4a", 0.0984, 0.608, 0.3749], ["N", "4a", 0.2027, 0.3468, 0.6429]], "relaxed_in": "r²SCAN+rVV10", "starting_structure": "a measured one from the Crystallography Open Database"}, "values": {"r²SCAN_gap_without_the_coupling_eV": 2.02, "r²SCAN_gap_with_the_coupling_eV": 2.02, "valence_top_at": "zone-boundary point k = (0.5, 0, 0)", "conduction_bottom_at": "Γ", "valence_spin_splitting_meV": 0, "conduction_spin_splitting_meV": 0, "conduction_spin_splitting_coefficient_α_eV_Å": "under 0.05"}, "ground_state": {"method": "r²SCAN+rVV10", "program": "dft", "energy_above_hull_meV_per_atom": 511, "magnetic_order": "none"}, "notes_on_the_results": {"notes": ["Without the coupling, neither edge is a threefold level that lies clear of the other bands, so no split-off energy is given.", "Spins at the valence edge: the band's two branches lie within 1 meV of each other. At the zone-boundary point k = (0.5, 0, 0) the level is fourfold, or nearly, so no one linear coefficient describes it.", "Spins at the conduction edge: the band's two branches lie within 1 meV of each other. Near Γ they have no splitting that is linear in k, or one with a coefficient under 0.05 eV Å.", "The remaining notes are on the crystal's structure and ground state.", "Its volume ends 5% smaller than in the measured structure from which it began. The calculation leaves out thermal and zero-point expansion."]}, "run_times": {"this_property": ["r²SCAN single point (64 atoms, 18 k-points): 21 s on 4 vCPUs (AMD EPYC).", "r²SCAN single point (64 atoms, 60 k-points): 41 s on 16 vCPUs (Intel Xeon).", "r²SCAN single point with band energies, 2 runs (64 atoms, 18 k-points): 25 s (bands at 34 k-points) and 56 s (bands at 60 k-points) on 16 vCPUs.", "r²SCAN+SOC single point with band energies (64 atoms, 18 k-points, with a search for the band edges over many further k-points): 2.5 min on 16 vCPUs (Intel Xeon).", "Together these used 75 vCPU-minutes."]}}